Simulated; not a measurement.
{"formula": "CuGaI4", "space_group": "I-4", "property": "phonon spectrum", "method": {"name": "harmonic phonons by finite displacements in r²SCAN+rVV10", "program": "The DFT code for the forces and phonopy 4.13 for the interpolation, with our own scripts for the force constants and sums", "known_error": "In our tests of r²SCAN on insulators without moments, the highest optical frequency at Γ, without any longitudinal shift, was typically 1.3% from the measured one (91 crystals) and the entropy at 298 K 1.2% (62), with nine in ten within about 6 and 4%, but one soft polar mode was 30% too low."}, "notes": ["The force constants are from frozen waves at 4 distinct wavevectors, on a superlattice that is at least 12 Å across.", "The LO–TO splitting is from Born charges and ε∞ found by perturbation theory with r²SCAN.", "The optical frequencies at Γ are without the shift of the longitudinal modes.", "The sums over the modes are given whether or not the crystal survives to each temperature, and leave out anharmonicity and thermal expansion.", "An instability between the calculated wavevectors could be missed, as could a weak one to a uniform strain.", "The Debye temperature is that of a Debye spectrum with the same mean frequency, and can lie far from the usual one, which rests on the sound waves.", "The dispersion's lines are in the reciprocal axes of the conventional cell, and run from Γ up to the wave that doubles the primitive cell. A point with * is interpolated, which is least sure for the lowest branches, and can make a real mode imaginary. At ζ = 0 the longitudinal modes have their shift for that direction.", "Wavevectors q are in the reciprocal axes of the conventional cell.", "The values leave out spin–orbit coupling.", "The remaining notes are on the crystal's structure and ground state.", "r²SCAN+rVV10 puts Cu's and Ag's filled d levels too high, so such a compound's gap is typically 1 to 2 eV too narrow, and can close.", "With spin–orbit coupling a gap in r²SCAN+rVV10 is usually too narrow, so it needn't be nearer the real one than the gap without."], "structure": {"cell": {"a": 6.07, "c": 11.472}, "sites": [["Cu", "2a", 0, 0, 0], ["Ga", "2c", 0, 0.5, 0.25], ["I", "8g", 0.2439, 0.2492, 0.3772]], "relaxed_in": "r²SCAN+rVV10", "starting_structure": "a measured one from the Crystallography Open Database"}, "values": {"has_imaginary_modes": false, "highest_frequency_cm-1": 226, "optical_frequencies_at_gamma_cm-1": [45, 45, 64, 65, 69, 69, 86, 106, 137, 142, 142, 142, 209, 213, 213], "highest_longitudinal_frequency_at_gamma_cm-1": 226, "frequencies_at_zone_boundary_cm-1": {"q = (1/2, 0, 1/2)": [28, 33, 40, 45, 51, 55, 59, 66, 69, 78, 110, 134, 138, 145, 145, 209, 217, 224], "q = (1/2, 1/2, 0)": [34, 35, 36, 39, 44, 46, 59, 64, 73, 82, 117, 135, 138, 142, 145, 213, 217, 223], "q = (0, 0, 1)": [37, 37, 46, 46, 54, 57, 59, 59, 62, 70, 116, 134, 142, 142, 142, 218, 218, 224]}, "dispersion_cm-1": {"(ζ, 0, 0)": {"ζ = 0": [0, 0, 0, 45, 46, 65, 65, 69, 70, 86, 106, 137, 142, 142, 145, 209, 213, 226], "ζ = 1/4*": [19, 23, 27, 43, 48, 56, 63, 67, 72, 83, 107, 136, 140, 144, 145, 208, 215, 225], "ζ = 1/2*": [31, 37, 41, 42, 48, 51, 62, 65, 71, 77, 110, 134, 138, 145, 145, 210, 217, 223], "ζ = 3/4*": [34, 39, 42, 46, 51, 54, 62, 64, 66, 71, 114, 134, 140, 144, 144, 217, 219, 220], "ζ = 1": [37, 37, 46, 46, 54, 57, 59, 59, 62, 70, 116, 134, 142, 142, 142, 218, 218, 224]}, "(ζ, ζ, 0)": {"ζ = 0": [0, 0, 0, 45, 46, 65, 65, 69, 70, 86, 106, 137, 142, 142, 145, 209, 213, 226], "ζ = 1/8*": [12, 17, 20, 45, 46, 61, 61, 70, 71, 84, 107, 137, 140, 143, 146, 208, 214, 225], "ζ = 1/4*": [23, 32, 34, 42, 46, 54, 56, 70, 71, 82, 110, 136, 138, 144, 145, 209, 217, 223], "ζ = 3/8*": [31, 37, 37, 40, 43, 50, 53, 68, 72, 82, 115, 136, 137, 143, 145, 211, 217, 223], "ζ = 1/2": [34, 35, 36, 39, 44, 46, 59, 64, 73, 82, 117, 135, 138, 142, 145, 213, 217, 223]}, "(0, 0, ζ)": {"ζ = 0": [0, 0, 0, 45, 45, 65, 68, 69, 69, 86, 106, 140, 142, 142, 142, 213, 213, 224], "ζ = 1/4*": [14, 14, 19, 45, 45, 64, 66, 68, 68, 84, 108, 139, 142, 142, 142, 214, 214, 224], "ζ = 1/2*": [26, 26, 36, 45, 45, 61, 64, 65, 65, 80, 111, 137, 142, 142, 142, 215, 215, 224], "ζ = 3/4*": [34, 34, 45, 45, 49, 57, 61, 61, 63, 74, 115, 135, 142, 142, 142, 217, 217, 224], "ζ = 1": [37, 37, 46, 46, 54, 57, 59, 59, 62, 70, 116, 134, 142, 142, 142, 218, 218, 224]}}, "density_of_states": {"bin_width_cm-1": 20, "percent_of_modes": [1, 14, 23, 16, 2, 6, 10, 12, 0, 0, 11, 6]}, "mean_frequency_cm-1": 102, "mean_frequency_by_element_cm-1": {"Cu": 106, "Ga": 170, "I": 85}, "debye_temperature_of_the_mean_frequency_K": 196, "widest_gap_cm-1": 62, "branch_groups": [{"branches": 10, "range_cm-1": [0, 86], "kinetic_energy_percent": {"I": 80, "Cu": 12}}, {"branches": 1, "range_cm-1": [106, 118], "kinetic_energy_percent": {"I": 97}}, {"branches": 4, "range_cm-1": [133, 146], "kinetic_energy_percent": {"I": 55, "Cu": 45}}, {"branches": 3, "range_cm-1": [208, 226], "kinetic_energy_percent": {"Ga": 70, "I": 29}}], "zero_point_energy_meV_per_atom": 19.0, "vibrational_free_energy_meV_per_atom": {"50 K": 17, "100 K": 8, "200 K": -25, "298 K": -70, "600 K": -250, "1000 K": -549}, "vibrational_entropy_J_per_K_mol_atoms": {"50 K": 11.2, "100 K": 23.2, "200 K": 38.6, "298 K": 48.1, "600 K": 65.3, "1000 K": 78.0}, "isochoric_heat_capacity_J_per_K_mol_atoms": {"50 K": 14.0, "100 K": 20.2, "200 K": 23.5, "298 K": 24.3, "600 K": 24.8, "1000 K": 24.9}, "isochoric_specific_heat_at_298_K_J_per_g_K": 0.227, "mean_on_site_force_constant_N_per_m": {"Cu": 50, "Ga": 141, "I": 75}, "rms_displacement_along_one_axis_at_298_K_Å": {"Cu": 0.17, "Ga": 0.139, "I": 0.154}, "rms_displacement_along_one_axis_at_0_K_Å": {"Cu": 0.058, "Ga": 0.048, "I": 0.048}, "rms_displacement_by_axis_at_298_K_Å": {"Cu": {"c": 0.165, "perpendicular to c": 0.172}, "Ga": {"c": 0.131, "perpendicular to c": 0.143}, "I": {"c": 0.156, "perpendicular to c": 0.153}}}, "ground_state": {"method": "r²SCAN+rVV10", "program": "dft", "energy_above_hull_meV_per_atom": 0, "magnetic_order": "none"}, "notes_on_the_results": {"notes": ["The zone's boundary is listed only where a wave doubles the cell. The softest mode there has 75% of its kinetic energy on I, 13% on Cu and 12% on Ga."]}, "run_times": {"this_property": ["r²SCAN+rVV10 single point, 11 runs (6 atoms, 128 k-points): 13 to 25 s each on 4 vCPUs (AMD EPYC), summing to 4.0 min.", "r²SCAN+rVV10 single point, 32 runs (12 atoms, 64 k-points): 13 to 19 s each on 16 vCPUs (AMD EPYC), summing to 8.4 min.", "r²SCAN DFPT permittivity and Born charges with their ground state (6 atoms, 75 k-points, further k-points of its own for the field's response): 23 s on 16 vCPUs (AMD EPYC).", "phonopy, phonon spectrum and thermal properties from given force constants (6 atoms): 2 s on 4 vCPUs (Intel Xeon).", "phonopy, phonon density of states from given force constants (6 atoms): 1 s on 4 vCPUs (Intel Xeon).", "phonopy, phonon dispersion from given force constants (6 atoms): 1 s on 4 vCPUs (Intel Xeon).", "Together these used 2.6 vCPU-hours."]}}